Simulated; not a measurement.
{"film": "amorphous In–Ga–Zn oxide (In:Ga:Zn = 1:4:1)", "defect": "one Cl in place of an O", "series": "Cl atoms in place of O in amorphous In–Ga–Zn oxide (In:Ga:Zn = 1:4:1), from site to site", "method": "Plane-wave PAW DFT in our DFT code, at the one k-point (¼, ¼, ¼) and at the film's own fixed lattice. r²SCAN found the structures, with the middle of a smooth cutoff at 330 eV in the searches and then at 540 eV. HSE06, DD-PBE0 and HISS are single points at those structures, at 510 eV. DD-PBE0 has 1/ε∞ = 0.294 of exact exchange, by the film's calculated ε∞, and HISS is a double range-separated hybrid. An even number of electrons was relaxed without spin, and then tested for a lower magnetic state in r²SCAN, but not in the hybrids. \"HSE06, relaxed\" is no single point, but has each structure converged again in HSE06. At each charge DFT relaxed starting structures about the site. Where a first round of those gave a form of the wanted sort, with an even number of electrons, a learned potential proposed more. The lowest form of that sort was taken, which needn't be the lowest in the cell. Where hops were searched, it then settled, step by step, into any lower minimum that it reaches with its charge kept, either over less than 0.2 eV or, if that minimum is no hop away, by a way no higher than its lowest hop. The film wasn't annealed about it. At +1 it's the ion Cl⁻ at the chosen O's site, or within 2.5 Å of it. At −1, r²SCAN searched for a form that traps two further electrons on metals, of which one lies within 4.2 Å of that site or of the ion. Where there is none, or the level (+1/−1) lies over the conduction edge, it's a shallow donor as far as this search shows, and any such trap is at most metastable. Its starts had the ion at or beside its site, so that form and level are for an ion that has had no time to diffuse away. Parting into a neutral vacancy and a distant ion is often lower, and is estimated apart, where both were calculated. That adds the vacancy's formation energy to that of the added ion that is its cell's lowest in r²SCAN, with no interaction or barrier. Charge 0 wasn't searched, since all three traps of one electron that we tested gave it to the band in a larger cell. A formation energy has the Fermi level at the same method's conduction edge, counts Cl from ½Cl₂ and O from ½O₂ at rest, and has Kumagai and Oba's correction for a charge's images. A level (q/q′) is the Fermi level at which those charges' lowest forms tie. Unless they say otherwise, levels are counted from the same method's conduction edge in the perfect cell, with its atoms at rest, so a positive one is in the band. The valence edge is that cell's highest filled level, and a level under it means that the holes would rather be in the band. Two charges' forms may lie at different places, and what is calculated from both then includes the energy of that move. The edges are from a 2×2×2 mesh through Γ. Electrons that spread over more than a quarter of the atoms are the band's, and give no value. Atoms' charges and spins, lengths and harmonic wavenumbers are r²SCAN's, the last with all but the defect's own atoms held. A free energy adds the ideal gases, those atoms' modes and an O₂'s spin states, less the chosen O's three modes for each O of the film that those atoms include or replace, and no other change in the film's vibrations or edges. To see whether the glass itself had relaxed, each of r²SCAN's forms was undone and relaxed, which can miss a gain. A form one hop away wasn't, and may include one. It's the end of a hop that was recorded, and others may end lower. In, Ga and Zn count as bonded to O, F or N within 2.65, 2.35 and 2.5 Å, and to Cl within 0.35 more. Two anions are bonded within 2.1 Å, or 2.3 with Cl. A metal's count of O leaves out an added O₂. Its bond to O is broken or made if it passes that length by 0.15 Å on both sides. Coordinates are in Å from the middle of the defect's anions, or from the O that has most of a lone hole, as are a form's distances to the chosen site and to other forms. The film's change leaves out any atom that is added or taken out, with its bonds.", "film's_making": "The film is modelled by 8 cubic, periodic and stoichiometric cells of 174 atoms, with no surface and no hydrogen of their own. A learned potential cooled each from a melt, at 10 K/ps from 1,900 to 700 K, at no pressure. r²SCAN relaxed the cells to zero pressure, though a cube keeps a shear stress of about 1 GPa, and aged them: it put a vacancy (neutral, and +2) or a proton at each O, or a hydride beside each metal atom, relaxed, undid that and relaxed again, and kept any form that was over 0.04 eV lower with no O–O or metal–metal bond. A wider search can still find lower ones. A sputtered or ALD film isn't made so, and its structure may differ.", "known_errors": "At 30 sites of ten such defects in three compositions, r²SCAN's search was repeated with up to twice the starts and other random shakes. Of their 55 forms, 51 kept their energy within 0.05 eV. The other four differed by 0.3 to 0.5 eV (20 to 35% of r²SCAN's mean gap), two each way, so a search can miss a lower form. The two that fell were among the five traps beside F or Cl, so the level (+1/−1) may well be too high, there by 0.15 eV. In cells four times as large, relaxed again in r²SCAN at the lower cutoff and with no new search, 55 formation energies moved by 0.13 eV, and 39 levels by 0.12 (root mean squares; both about 9% of that gap). Those of charged added O, of two holes and of two trapped electrons moved by up to 0.5. At the same structures, 16 r²SCAN levels differed in VASP by 0.04 eV, and 47 formation energies by 0.08 (root mean squares; 3 and 6% of that gap). At 15 sites this defect's formation energy at +1 was higher there, by 0.13 eV (9%) on average, for a reason that we haven't traced. From each method's conduction edge, 27 two-electron levels of added O, and of N, F or Cl in an O's place, lay on average 0.60 eV higher in r²SCAN than in the RPA with G₀W₀'s edge, and 0.42 higher in HSE06 (20 and 14% of G₀W₀'s gap). DD-PBE0's and HISS's differed from the RPA's by 2 and 4% of it (root mean squares).", "lab_check": "No energy or level of this defect in an amorphous film was compared with a measurement, so those and their trends with composition are unchecked. In crystals, the enthalpies of making ZnCl₂, GaCl₃ and InCl₃ from their metals' oxides and Cl₂, with O₂ given off, were compared with measured ones, at 298 K and with r²SCAN's harmonic modes. HSE06's were 0.06 eV off for each Cl (a root mean square; 25% of these small enthalpies), within our bar of 0.2 eV, r²SCAN's 28%, DD-PBE0's 24% and HISS's 9%. HSE06's changes between metals were off by 12% of the measured changes, within our bar of 50%. None has dispersion, which would lower these open crystals, so errors may cancel there. HSE06's gap of amorphous InGaZnO₄ is 21% under measured ones, and DD-PBE0's and HISS's are 8 to 9% over.", "cell": {"atoms": "In12 Ga48 Zn12 O102", "side_Å": 12.89, "film's_density_g/cm³": 5.53}, "site": "cell 7, site 161 (InGaZn2), an O that was chosen at random, apart from its cell's others", "that_O_in_the_perfect_film": {"its_metals_(and_how_many_O_each_has)": "Zn at 1.96 Å (4 O), Zn at 1.98 Å (5 O), Ga at 2.02 Å (6 O), In at 2.17 Å (6 O)", "Bader_charge_e": -1.29, "electron's_potential_energy_over_the_mean_at_O_eV": 0.05, "atoms_within_3.5_Å_of_it_xyz": "O 0.00 0.00 0.00; Zn 0.76 1.60 0.83; Zn -1.60 0.97 -0.66; Ga -0.80 -1.31 1.31; In 1.32 -1.45 -0.92; O 0.93 -2.13 1.14; O -2.46 -0.19 0.80; O -1.54 0.23 -2.50; O -1.75 -2.44 -0.06; O -0.33 3.02 0.00; O 0.81 1.27 2.69; O 3.03 -0.19 -1.03; O 1.27 1.96 -2.33; O -1.36 -0.46 3.04; O 2.54 2.23 0.32"}, "cell's_gap_eV": {"r²SCAN": 1.79, "HSE06": 2.99, "DD-PBE0": 4.14, "HISS": 3.94, "HSE06, relaxed": 3.04}, "calculated_static_permittivity_in_the_correction": 11.9, "charges": [{"charge": "+1", "starting_structures": "26", "it_is": "a chloride ion", "its_anions": [{"atom": "Cl", "its_metals_(and_how_many_O_each_has)": "Zn at 2.32 Å (3 O), Zn at 2.42 Å (3 O), Ga at 2.60 Å (5 O), In at 2.60 Å (5 O)", "Bader_charge_e": -0.65}], "from_the_chosen_site_Å": 0.42, "film's_change": {"furthest_move": "O by 1.16 Å", "move_over_0.5_Å": "1 O and 1 Zn", "bonds_broken": "1 In–O"}, "atoms_within_3.5_Å_xyz": "Cl 0.00 0.00 0.00; Zn -2.17 0.65 -0.50; Zn 0.66 1.97 1.25; Ga -0.97 -1.76 1.66; In 1.26 -2.15 -0.77; O 0.80 -2.37 1.33; O -2.60 -0.52 1.01; O 1.16 1.66 -2.18; O -1.86 0.01 -2.34; O -0.48 2.96 0.15; O 2.85 -0.61 -0.78; O 0.66 1.09 2.87; Ga 2.67 1.16 -1.18; O 2.47 1.95 0.54; O -1.78 -2.68 0.13; O 1.17 -1.38 -2.81; In -0.08 0.27 -3.41", "its_own_atoms'_wavenumbers_cm⁻¹": [286, 254, 187], "formation_energy_eV": {"r²SCAN": 2.14, "HSE06": 2.47, "DD-PBE0": 2.93, "HISS": 2.94, "HSE06, relaxed": 2.49}, "of_which_the_images'_correction_in_r²SCAN_eV": 0.09, "to_add_for_a_free_energy_eV": {"against": "1 bar of Cl₂ and 0.2 bar of O₂", "100 °C": -0.03}}, {"charge": "−1", "starting_structures": "43, of which 26 shared their charge with a band, or had no bond to hold it", "it_is": "a chloride ion, with two electrons trapped near it", "its_anions": [{"atom": "Cl", "its_metals_(and_how_many_O_each_has)": "Zn at 2.34 Å (3 O), Zn at 2.45 Å (3 O), In at 2.59 Å (5 O)", "Bader_charge_e": -0.68}], "trapped_electrons": {"of_the_highest_filled_level": "Ga with 3 O has 26% (and gains 0.74 e), Ga with 5 O has 15% (and gains 0.39 e)", "closest_of_those_metals": "Ga–Ga at 2.47 Å, against 3.23 in the perfect film"}, "from_the_chosen_site_Å": 0.49, "film's_change": {"furthest_move": "O by 1.17 Å", "move_over_0.5_Å": "2 O and 2 Zn", "bonds_broken": "1 In–O and 2 Ga–O", "bonds_made": "1 Ga–O and 1 Zn–O"}, "atoms_within_3.5_Å_xyz": "Cl 0.00 0.00 0.00; Zn -2.24 0.54 -0.41; Zn 0.67 1.95 1.31; In 1.30 -2.13 -0.69; Ga -1.07 -1.84 1.73; O 0.64 -2.43 1.32; O -2.62 -0.64 1.11; O -1.91 -0.02 -2.27; O 1.17 1.70 -2.13; O -0.44 3.00 0.23; O 0.59 1.03 2.88; Ga 2.67 1.18 -1.14; O 2.48 1.88 0.59; O 2.90 -0.66 -1.18; O 1.12 -1.35 -2.79; In -0.12 0.29 -3.33; O -1.89 -2.82 0.21", "its_own_atoms'_wavenumbers_cm⁻¹": [269, 245, 182], "trapped_electrons'_Kohn–Sham_level_from_the_conduction_edge_eV": {"r²SCAN": -0.31, "HSE06": -0.91, "DD-PBE0": -1.9, "HISS": -1.45, "HSE06, relaxed": -1.01}, "formation_energy_eV": {"r²SCAN": 3.67, "HSE06": 3.59, "DD-PBE0": 3.12, "HISS": 3.37, "HSE06, relaxed": 3.55}, "of_which_the_images'_correction_in_r²SCAN_eV": 0.11, "to_add_for_a_free_energy_eV": {"against": "1 bar of Cl₂ and 0.2 bar of O₂", "100 °C": -0.04}}], "between_the_charges'_forms_in_r²SCAN_Å": {"+1 and −1": 0.1}, "levels_from_the_conduction_edge_eV": {"(+1/−1)": {"r²SCAN": 0.76, "HSE06": 0.56, "DD-PBE0": 0.1, "HISS": 0.22, "HSE06, relaxed": 0.53}}, "stablest_of_these_charges_at_the_conduction_edge,_before_any_hop": {"r²SCAN": "+1", "HSE06": "+1", "DD-PBE0": "+1", "HISS": "+1", "HSE06, relaxed": "+1"}, "those_methods_agree_on_it": true, "formation_energy_of_this_site's_bare_vacancy,_before_any_settling_elsewhere,_by_charge_eV": {"+2": {"r²SCAN": 3.85, "HSE06": 4.17, "DD-PBE0": 5.26, "HISS": 5.44, "HSE06, relaxed": 4.22}, "0": {"r²SCAN": 4.0, "HSE06": 3.82, "DD-PBE0": 3.93, "HISS": 4.32, "HSE06, relaxed": 3.8}}, "energy_of_filling_it_from_½Cl₂,_with_electrons_at_the_conduction_edge_eV": {"from charge 0 to +1": {"r²SCAN": -1.86, "HSE06": -1.35, "DD-PBE0": -1.0, "HISS": -1.39, "HSE06, relaxed": -1.32}, "from charge +2 to +1": {"r²SCAN": -1.71, "HSE06": -1.7, "DD-PBE0": -2.32, "HISS": -2.5, "HSE06, relaxed": -1.73}}, "if_it_parts_into_that_vacancy_and_a_distant_ion": {"added_ions_compared_in_this_cell": 1, "formation_energy_of_the_lowest_at_−1_eV": {"r²SCAN": -0.71, "HSE06": -0.56, "DD-PBE0": -1.14, "HISS": -1.27, "HSE06, relaxed": -0.61}, "its_sum_with_the_neutral_vacancy's_eV": {"r²SCAN": 3.29, "HSE06": 3.26, "DD-PBE0": 2.79, "HISS": 3.06, "HSE06, relaxed": 3.2}, "that_sum_over_the_searched_form_at_−1_eV": {"r²SCAN": -0.38, "HSE06": -0.33, "DD-PBE0": -0.33, "HISS": -0.32, "HSE06, relaxed": -0.35}, "level_(+1/−1)_with_that_sum,_from_the_conduction_edge_eV": {"r²SCAN": 0.57, "HSE06": 0.39, "DD-PBE0": -0.07, "HISS": 0.06, "HSE06, relaxed": 0.35}}, "notes": ["At charge −1, in r²SCAN, the highest filled level lies within 0.55 eV of the conduction edge, so in a larger cell the band may take its electrons.", "In r²SCAN, HSE06, DD-PBE0, HISS and relaxed HSE06 it's a shallow donor here, unless the ion can leave its site behind, and this form at −1 is at most metastable."], "note_on_the_runs": "A run of rough relaxations has up to four, with the time of all and the steps of the longest.", "run_times": ["rough r²SCAN relaxations of a search, in our DFT code, 29 runs (174 atoms): 125 to 1,929 s each on 4 vCPUs (AMD EPYC, Intel Xeon).", "relaxations with a learned potential, and not DFT (174 atoms): 9 s on one shared H100.", "r²SCAN relaxation and single point, in our DFT code, 4 runs (174 atoms): 241 to 322 s each on 8 vCPUs (AMD EPYC, Intel Xeon).", "single points in HSE06, DD-PBE0, HISS, with the search for lower states, in our DFT code, 2 runs (174 atoms): 40 to 42 s each on one H100.", "HSE06 relaxation and single point, in our DFT code, 2 runs (174 atoms): 24 s each on one H100.", "r²SCAN force constants by finite differences, in our DFT code, 3 runs (174 atoms): 259 to 607 s each on 8 vCPUs (AMD EPYC, Intel Xeon).", "the molecule Cl₂ in each method, with its modes, in our DFT code (2 atoms): 507 s on 8 vCPUs (Intel Xeon).", "the molecule O₂ in each method, in our DFT code (2 atoms): 68 s on one H200.", "rough r²SCAN relaxations of a search, in our DFT code (174 atoms): 8 s on one H200.", "r²SCAN relaxation and single point, in our DFT code (174 atoms): 13 s on one H200.", "single points in HSE06, DD-PBE0, HISS, with the search for lower states, in our DFT code (174 atoms): 37 s on one H200.", "HSE06 relaxation and single point, in our DFT code (174 atoms): 23 s on one H200.", "single points in r²SCAN, HSE06, DD-PBE0, HISS, with the search for lower states, in our DFT code (174 atoms): 114 s on one H200.", "single points in HSE06, with the search for lower states, in our DFT code (174 atoms): 35 s on one H200."]}